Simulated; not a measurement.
{"formula": "K3CdB5O10", "space_group": "P2_1/c", "property": "the band gap in LAK, TASK, mTASK or HLE17, semilocal stand-ins for a hybrid", "method": {"name": "a meta-GGA made for gaps, starting from the crystal as relaxed in r²SCAN", "program": "VASP 6.6.1", "settings": {"functional": "TASK"}, "run_in": "TASK", "in_general": "Each meta-GGA is self-consistent on the ground state's structure and magnetic order, without spin–orbit coupling. Against measured gaps, our mean signed errors for s–p semiconductors and for insulators over 4.5 eV were: TASK +0.1 and −0.5 eV, mTASK +0.4 and +0.5, LAK −0.2 and −2.4, HLE17 −0.3 and −1.7, and r²SCAN −0.6 and −2.5. All were low for oxides with empty d shells, and TASK averaged −0.7 in oxides and fluorides. VASP gives the levels, and our own scripts find the band edges. Any check in GPAW calls Libxc through a wrapper of our own for LAK and HLE17, and makes some of its PAW files afresh."}, "values": {"band_gap_in_TASK_in_eV": 6.23, "excess_of_the_least_direct_gap_over_the_band_gap_in_TASK_in_eV": 0.06}, "structure": {"cell": {"a": 7.563, "b": 18.825, "c": 8.364, "beta": 120.75}, "sites": [["K", "4e", 0.1064, 0.0778, 0.132], ["K", "4e", 0.1334, 0.0636, 0.6959], ["K", "4e", 0.3076, 0.7471, 0.0735], ["Cd", "4e", 0.4113, 0.5891, 0.3638], ["B", "4e", 0.0251, 0.1858, 0.3461], ["B", "4e", 0.2748, 0.2178, -0.0123], ["B", "4e", 0.3558, 0.5718, 0.9839], ["B", "4e", 0.3765, 0.565, 0.7007], ["B", "4e", 0.4003, 0.1544, 0.5513], ["O", "4e", 0.07, 0.2415, 0.8836], ["O", "4e", 0.1619, 0.6667, 0.2866], ["O", "4e", 0.1802, 0.1372, 0.4466], ["O", "4e", 0.2748, 0.5462, 0.0815], ["O", "4e", 0.2811, 0.5457, 0.8017], ["O", "4e", 0.3275, 0.5279, 0.5452], ["O", "4e", 0.3057, 0.1477, 0.0033], ["O", "4e", 0.4298, 0.2319, 0.5656], ["O", "4e", 0.5024, 0.6246, 0.0487], ["O", "4e", 0.5067, 0.6226, 0.7608]], "relaxed_in": "r²SCAN", "starting_structure": "a measured one from the Crystallography Open Database"}, "notes_on_the_results": {"notes": ["Band gap in TASK, by VASP, on the structure that r²SCAN gave: 6.23 eV, indirect, from a point near k = (0.33, 0, −0.4) to Γ. The least direct gap is 6.28 eV, at Γ. Here k is in the reciprocal axes of the conventional cell.", "Band gap in r²SCAN itself, by our DFT code in the ground state: 4.50 eV, indirect, from a point near k = (0.33, 0, −0.4) to Γ."]}, "run_times": {"this_calculation": ["VASP, TASK ground state and band-edge search (76 atoms, 10 k-points): 2.1 h on 16 vCPUs (AMD EPYC)."]}}